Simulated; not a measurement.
{"formula": "ScMgNi2", "space_group": "P4/mmm", "property": "electric field gradients and quadrupole couplings", "method": {"name": "r²SCAN", "program": "our DFT code", "known_error": "In our tests on 74 crystals, 83 quadrupole couplings of various elements lay typically 10% from the measured ones, and within 25% four times in five, though small ones can be far off."}, "notes": ["The gradients are for atoms at rest. Vzz is the tensor's principal value of largest size. A coupling is the size of eQVzz/h, for the isotope's tabulated quadrupole moment Q (Stone, IAEA, INDC(NDS)-0833, 2021).", "The gradient at Ni is less sure than the known error says. In our repeats of gradients over 0.3 × 10²¹ V/m² that passed our other checks, our DFT code's and VASP's sizes differed by over a quarter at 17 of 48 sites of Ni and 12 of 44 of Ir, against 4% of all others."], "caution": "Some of these results are doubtful; see the notes after them.", "structure": {"cell": {"a": 3.117, "c": 6.065}, "sites": [["Sc", "1a", 0, 0, 0], ["Mg", "1b", 0, 0, 0.5], ["Ni", "2h", 0.5, 0.5, 0.2506]], "relaxed_in": "r²SCAN", "starting_structure": "a calculated one from the Alexandria database"}, "values": {"sites": {"Sc": {"Vzz_1e21_V_per_m2": 0.35, "asymmetry": 0.0, "Vzz_axis": "along c", "isotope": "45Sc", "quadrupole_coupling_size_MHz": 1.84, "highest_NQR_line_MHz": 0.395}, "Mg": {"Vzz_1e21_V_per_m2": 0.0}, "Ni": {"Vzz_1e21_V_per_m2": -0.78, "asymmetry": 0.0, "isotope": "61Ni", "quadrupole_coupling_size_MHz": 3.06, "highest_NQR_line_MHz": 1.53}}}, "ground_state": {"method": "r²SCAN", "program": "our DFT code", "energy_above_hull_meV_per_atom": 74, "magnetic_order": "none"}, "notes_on_the_results": {"notes": ["At Mg, Vzz is under 0.005 in size, and is counted as zero.", "At Ni, a coarser mesh of k-points may change the gradient by up to a quarter, or by 0.04 × 10²¹ V/m² where it is small.", "The remaining notes are on the crystal's structure and ground state.", "Another structure of this formula, one built by analogy in space group Fm-3m, lies 9 meV per atom below the crystal."]}, "run_times": {"this_property": ["Our DFT code, r²SCAN single point with electric field gradients (4 atoms, 16,250 k-points): 31 s on 16 vCPUs (Intel Xeon).", "Our DFT code, r²SCAN single point with electric field gradients (4 atoms, 6,498 k-points): 41 s on 4 vCPUs (Intel Xeon).", "Together these used 11 vCPU-minutes."]}}